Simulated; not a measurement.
{"formula": "Ca3Ti2O7", "space_group": "Cmc2_1", "property": "quasiparticle band gap", "method": {"name": "G₀W₀ from r²SCAN with the DFT code's correction for the incomplete basis, without phonons or spin–orbit coupling", "program": "The DFT code, with the basis correction from", "known_error": "In our tests on 28 compounds of Ti, V or Cr, G₀W₀ from r²SCAN with the basis correction and the self-energy's diagonal alone missed 9 measured band gaps by 0.3 eV on average (by 6% in the median) and by 0.9 at worst, and was too wide in 7 and too narrow in 2. It lay from 0.27 eV below to 2.61 eV above the 19 measured optical gaps, which excitons can lower, and differed from them by 32% in the median. Spin–orbit coupling was included in 24 of those tests."}, "notes": ["Excitons absorb light below this gap: by some tens of meV in a covalent semiconductor, by up to several tenths of an eV in an oxide, and by 1 to 4 eV where molecular ions or separate groups, such as NO₂⁻ or VO₄³⁻, hold them.", "Coordinates of k are in the reciprocal axes of the conventional cell."], "structure": {"cell": {"a": 19.385, "b": 5.406, "c": 5.451}, "sites": [["Ca", "4a", 0, 0.2462, 0], ["Ca", "8b", 0.1876, 0.2415, 0.0761], ["Ti", "8b", 0.0996, 0.2499, 0.5438], ["O", "4a", 0, 0.3215, 0.5516], ["O", "8b", 0.0843, 0.0388, 0.2446], ["O", "8b", 0.1121, 0.4601, 0.824], ["O", "8b", 0.1976, 0.1861, 0.5164]], "relaxed_in": "r²SCAN", "starting_structure": "a calculated one from the Materials Project"}, "values": {"band_gap_eV": 4.27, "gap_type": "indirect, but nearly direct", "valence_top_at": "near k = (0.89, 0.44, 0.33)", "conduction_bottom_at": "zone-boundary point k = (1, 0, 0)", "least_direct_gap_eV": 4.31, "least_direct_gap_at": "near k = (0.33, 0, 0)", "numerical_error_eV": 0.25, "quasiparticle_weight_at_valence_top": 0.74, "quasiparticle_weight_at_conduction_bottom": 0.75, "gap_between_the_same_states_in_r²SCAN_eV": 2.9, "gap_between_the_same_states_with_bare_exchange_eV": 15.3}, "measured": ["Measured: band gap 3.94 eV (single crystal, 300 K, optical absorption)."], "ground_state": {"method": "r²SCAN", "program": "dft", "energy_above_hull_meV_per_atom": 11, "band_gap_eV": 2.9, "magnetic_order": "none"}, "notes_on_the_results": {"notes": ["Other k-points, in another valley or along a flat band, lie so near an edge in energy that whether the gap is direct is too close to tell. Taken at face value, the valence band is 0.03 eV lower at a point near k = (0.33, 0.11, 0) than at a point near k = (0.89, 0.44, 0.33), and the conduction band is 0.01 eV higher at Γ than at the zone-boundary point k = (1, 0, 0).", "On 20 k-points, with the screening and the empty bands cut off at 100 eV, G₀W₀'s gap is an unconverged 4.36 eV between the final edge states. Extrapolating the mesh, from 9 and 20 points, changes that by 0.00 eV. The DFT code's own correction for the incomplete basis, taken from two further runs on that finer mesh, one without it and one with it and with the program's own choice of bands and screening cutoff, changes it by −0.10 eV. An edge lies between the mesh's points, where the correction is interpolated. The numerical error is about ±0.25 eV, mostly from the basis. The basis's share of that error isn't measured for this crystal, but is taken as 40% of the correction, and at least 0.25 eV.", "The compact d levels of Ti converge very slowly with the basis in GW, so where they form a band edge, the gap rests on the DFT code's correction for that basis, and may be off by a few tenths of an eV. Its accuracy isn't established for Ti, where the error may be larger.", "As is usual, this G₀W₀ takes only the self-energy's diagonal, and linearises the quasiparticle equation. The weights Z are from the runs without the basis correction.", "The DFT code gives the quasiparticle levels and their correction for the basis, and our own scripts extrapolate them in k-points and interpolate them onto a denser mesh of k-points."]}, "run_times": {"this_property": ["G₀W₀@r²SCAN quasiparticle energies with their ground state (24 atoms, 9 k-points, 745 bands, 100 eV screening cutoff): 55 s on 4 vCPUs (AMD EPYC).", "G₀W₀@r²SCAN quasiparticle energies with their ground state (24 atoms, 20 k-points, 745 bands, 100 eV screening cutoff): 57 s on 16 vCPUs (AMD EPYC).", "r²SCAN single point with band energies (24 atoms, 36 k-points, bands at 9 k-points): 11 s on 4 vCPUs (AMD EPYC).", "G₀W₀@r²SCAN quasiparticle energies without the basis correction, with their ground state (24 atoms, 20 k-points, 745 bands, 100 eV screening cutoff): 2.0 min on 4 vCPUs (Intel Xeon).", "G₀W₀@r²SCAN quasiparticle energies with the basis correction, with their ground state (24 atoms, 20 k-points, 514 bands, 101 eV screening cutoff): 2.5 min on 4 vCPUs (Intel Xeon).", "Together these used 38 vCPU-minutes."]}}